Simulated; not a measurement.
{"material": "amorphous SiO₂/largely crystalline HfO₂ with an oxide layer of Li, at 3.6×10¹⁴ cations/cm²", "family": "thinner and thicker dipole layers between amorphous silica and largely crystalline hafnia", "design": {"dopant": "Li", "codopant": null, "share": 50, "cations": 4}, "added_cations_1e14_per_cm2": {"Li": 3.63}, "method": "Learned potentials made this structure. NEP89 quenched the two films, and PET-MAD relaxed them, and then, with every mass set to 25 u, melted the middle of the stack at 5000 K, held it at 3200 K for 4.5 ps, cooled it to 1400 K in 9 ps and then to 100 K, and relaxed it. r²SCAN at 500 eV (PAW, Γ point, dipole correction) then relaxed it for up to 12 steps, towards 0.12 eV/Å. Atoms tagged 0 stayed where the potentials put them, and those tagged 2 moved as one body. The undoped stacks' and crystalline oxides' values were calculated beforehand in the DFT code, with the same PAW files. A threshold shift is the vacuum step of a blank, which is the same stack with a layer of HfO₂, less this stack's. The blank's layer has as many cations as this one. What HSE06 adds to the blank is taken from a blank with eight. No cell was tested for whether bonds still join the silica to the hafnia.", "check_against_measurements": "At this dose the method failed its check. With La, Al and Y, mean shifts from the blank were 0.165 V off, where predicting no shift gives 0.166, though the three came out in the measured order. From the stack with no layer, which wasn't the check's zero, they were 0.05 V off. The measured values were interpolated or scaled from other doses, and the other elements and quantities are unchecked at this one. No measured shift was compared for Li.", "limits": "There is no silicon channel, gate metal or fixed charge, and the layer was put at the interface by hand. The potentials have no explicit long-range electrostatics. PET-MAD's energies favour large dipoles more than r²SCAN's do, so it probably exaggerates differences between layers. The slab's free faces can set its gap. The melt's height is fixed by an assumed volume for each oxide, which the added thickness mostly repeats.", "note": "This is one small glass. Its step scatters from glass to glass by 0.6 to 1.2 V, depending on the layer, so only the mean of many is a prediction. A state's shares are as the DFT code divides it among the atoms, and another division would give other shares.", "zero_of_the_shifts": "The blank only adds HfO₂ to HfO₂, which should shift nothing, yet its vacuum step lies 0.21 ± 0.05 V from that of the stack with no layer, for an unknown cause. So the zero of these shifts is unsure by about that much, and those from the blank were mostly more negative than the measured ones.", "threshold_shift_of_all_cells_V": {"mean": -0.721, "standard_error": 0.085, "cells": 127, "mean_from_the_stack_with_no_layer": -0.509}, "r2SCAN": {"vacuum_step_hafnia_less_silica_eV": 1.478, "slab_gap_eV": 3.018, "highest_filled_state_shares": {"O": 0.96, "Si": 0.0, "Hf": 0.04, "Li": 0.0}, "lowest_empty_state_shares": {"O": 0.7, "Si": 0.28, "Hf": 0.0, "Li": 0.02}, "threshold_shift_V": -3.02, "largest_force_left_eV_per_angstrom": 0.117, "dopants": {"Li": {"effective_coordination_number": 3.16, "oxygen_bond_angstrom": 1.936, "share_of_its_oxygens_on_Si": 0.38, "share_of_its_oxygens_on_Hf": 0.69}}, "Si_O_Si_bridges": 44, "oxygens_on_one_Si": 8, "O_O_bonds": 0}, "structure_from_the_learned_potentials": {"cell_angstrom": [10.5, 10.5, 27.0], "elements": "O Si Si Si O O O Si O O O O O O O Si O O Si Si O O Si O O Si O O Si O Si O Si O Si O O O Si O O O O O Si Si O O O Si O O O O Si O O Si O O O O O Si O Si O Si Si Si O O O O O Hf O Hf O O Hf Hf Hf Hf Hf O O O Hf O O O O Hf O Hf O O O O O O O O O O O O O Hf O Hf Hf O Hf Hf O O O O Hf Hf O O O Hf O O Hf O Hf Hf Hf O O O Hf O O O O Hf O O Li Li O Li O Li", "tags": "111010100110101011000100100011101000011111101111011010101000010100111010111121111111212121222221221212221222122122211111211122211122221122122121111111", "positions_angstrom": [[3.494, 6.538, 15.298], [6.466, 9.572, 10.439], [3.322, 6.614, 13.674], [6.634, 8.382, 7.467], [6.647, 7.16, 16.24], [3.826, 2.789, 8.782], [7.68, 9.132, 11.406], [9.465, 2.589, 8.235], [0.504, 2.255, 7.771], [6.577, 5.332, 14.103], [0.913, 4.801, 12.863], [0.215, 10.23, 7.728], [2.466, 9.366, 12.081], [9.564, 5.928, 6.047], [6.431, 0.718, 10.342], [0.152, 10.073, 6.093], [0.098, 2.83, 11.716], [4.274, 2.13, 11.21], [8.408, 1.641, 5.798], [4.251, 2.934, 7.242], [5.741, 6.997, 7.469], [4.593, 10.348, 13.478], [5.97, 5.375, 7.39], [7.142, 5.053, 6.326], [6.682, 5.771, 11.394], [5.689, 0.572, 6.06], [8.088, 7.968, 6.924], [10.138, 7.206, 8.358], [10.263, 1.496, 10.87], [4.254, 5.091, 17.262], [6.087, 4.69, 10.401], [8.391, 1.663, 7.433], [3.648, 3.33, 10.3], [6.766, 9.087, 8.909], [2.854, 0.858, 6.106], [1.548, 0.157, 5.434], [4.211, 0.313, 5.39], [1.031, 0.927, 9.961], [10.439, 6.747, 9.883], [6.622, 3.169, 10.688], [4.481, 4.696, 10.474], [8.144, 7.116, 13.078], [0.206, 5.181, 10.195], [4.683, 4.481, 6.943], [1.301, 8.209, 12.117], [4.083, 9.21, 12.424], [8.624, 4.512, 12.646], [9.189, 2.075, 9.735], [3.076, 2.492, 6.181], [6.014, 0.532, 14.003], [1.15, 7.59, 10.612], [6.43, 4.784, 8.825], [9.069, 7.164, 10.61], [9.149, 4.119, 7.838], [7.498, 5.603, 12.824], [2.651, 0.53, 7.716], [4.298, 7.766, 13.064], [9.586, 7.378, 6.824], [9.504, 0.503, 5.399], [8.792, 3.213, 5.399], [6.974, 1.133, 5.209], [2.158, 3.677, 10.628], [6.045, 9.573, 6.554], [5.874, 1.901, 11.358], [5.433, 1.809, 7.096], [8.686, 4.574, 6.344], [9.733, 0.466, 11.932], [8.757, 8.029, 11.917], [0.861, 4.251, 11.38], [1.196, 0.878, 8.35], [8.761, 2.13, 14.085], [10.424, 8.464, 5.927], [8.42, 2.037, 17.877], [10.123, 7.526, 16.281], [1.257, 2.623, 18.196], [10.435, 6.008, 17.631], [10.086, 1.278, 19.976], [3.033, 3.331, 17.398], [4.747, 7.619, 18.211], [3.901, 5.184, 13.316], [9.113, 0.317, 13.902], [7.725, 5.524, 16.044], [10.01, 3.736, 13.982], [6.508, 8.565, 17.637], [6.586, 5.056, 21.364], [1.274, 7.521, 18.225], [4.837, 9.008, 21.729], [4.943, 2.524, 18.138], [4.837, 7.64, 20.258], [3.583, 3.341, 15.43], [3.082, 3.806, 19.778], [6.586, 6.524, 19.97], [10.089, 3.806, 19.781], [10.085, 5.055, 21.367], [3.084, 1.277, 19.973], [9.768, 9.161, 17.37], [4.833, 3.759, 21.729], [1.338, 9.005, 21.73], [8.395, 7.855, 18.226], [10.085, 6.525, 19.974], [0.814, 10.447, 17.81], [1.338, 3.758, 21.741], [1.335, 0.948, 21.791], [8.336, 0.952, 21.79], [1.675, 5.144, 17.219], [8.332, 6.203, 21.788], [6.593, 3.804, 19.781], [4.837, 0.95, 21.783], [6.46, 4.046, 16.29], [4.836, 2.39, 20.257], [6.593, 9.054, 19.775], [4.796, 4.814, 15.23], [1.335, 7.64, 20.255], [1.335, 6.202, 21.788], [8.336, 7.642, 20.256], [2.988, 10.176, 17.79], [5.781, 1.231, 15.421], [10.22, 8.55, 12.58], [6.265, 1.682, 12.867], [1.797, 7.19, 13.293], [10.086, 10.302, 21.361], [10.347, 1.722, 17.112], [9.538, 5.258, 15.135], [8.674, 5.175, 17.721], [3.088, 6.526, 19.974], [6.588, 10.305, 21.36], [10.088, 9.054, 19.774], [2.925, 8.741, 16.556], [6.476, 1.331, 17.34], [9.917, 0.005, 15.697], [1.335, 2.393, 20.265], [8.338, 2.394, 20.263], [3.085, 10.301, 21.36], [8.341, 3.76, 21.74], [2.97, 1.319, 16.795], [0.358, 2.765, 15.553], [3.085, 5.054, 21.365], [6.589, 1.276, 19.97], [7.778, 10.092, 17.16], [4.838, 6.202, 21.791], [8.339, 9.008, 21.731], [3.081, 6.842, 17.307], [3.085, 9.053, 19.773], [5.2, 10.273, 17.728], [3.776, 1.526, 15.196], [5.879, 4.35, 18.102], [7.293, 10.064, 14.005], [6.949, 1.813, 8.865], [5.009, 9.234, 11.064], [10.49, 6.824, 14.546]]}, "structure_after_r2SCAN": {"cell_angstrom": [10.5, 10.5, 27.0], "elements": "O Si Si Si O O O Si O O O O O O O Si O O Si Si O O Si O O Si O O Si O Si O Si O Si O O O Si O O O O O Si Si O O O Si O O O O Si O O Si O O O O O Si O Si O Si Si Si O O O O O Hf O Hf O O Hf Hf Hf Hf Hf O O O Hf O O O O Hf O Hf O O O O O O O O O O O O O Hf O Hf Hf O Hf Hf O O O O Hf Hf O O O Hf O O Hf O Hf Hf Hf O O O Hf O O O O Hf O O Li Li O Li O Li", "tags": "111010100110101011000100100011101000011111101111011010101000010100111010111121111111212121222221221212221222122122211111211122211122221122122121111111", "positions_angstrom": [[3.352, 6.532, 15.25], [6.387, 9.546, 10.437], [3.201, 6.592, 13.633], [6.634, 8.382, 7.467], [6.408, 7.116, 16.184], [3.826, 2.789, 8.782], [7.583, 9.097, 11.415], [9.465, 2.589, 8.235], [0.504, 2.255, 7.771], [6.45, 5.285, 14.034], [0.823, 4.791, 12.841], [0.215, 10.23, 7.728], [2.377, 9.36, 12.032], [9.564, 5.928, 6.047], [6.344, 0.694, 10.401], [0.152, 10.073, 6.093], [0.079, 2.794, 11.692], [4.175, 2.156, 11.216], [8.408, 1.641, 5.798], [4.251, 2.934, 7.242], [5.741, 6.997, 7.469], [4.528, 10.306, 13.381], [5.97, 5.375, 7.39], [7.142, 5.053, 6.326], [6.616, 5.783, 11.359], [5.689, 0.572, 6.06], [8.088, 7.968, 6.924], [10.138, 7.206, 8.358], [10.232, 1.464, 10.862], [4.035, 5.061, 17.208], [6.033, 4.685, 10.389], [8.391, 1.663, 7.433], [3.588, 3.356, 10.288], [6.766, 9.087, 8.909], [2.854, 0.858, 6.106], [1.548, 0.157, 5.434], [4.211, 0.313, 5.39], [1.011, 0.918, 9.952], [10.369, 6.732, 9.889], [6.53, 3.145, 10.672], [4.428, 4.72, 10.429], [8.086, 7.064, 13.062], [0.11, 5.162, 10.183], [4.683, 4.481, 6.943], [1.209, 8.209, 12.103], [3.995, 9.164, 12.356], [8.531, 4.463, 12.543], [9.156, 2.061, 9.721], [3.076, 2.492, 6.181], [5.902, 0.514, 13.988], [1.074, 7.571, 10.607], [6.43, 4.784, 8.825], [8.988, 7.165, 10.576], [9.149, 4.119, 7.838], [7.419, 5.557, 12.798], [2.651, 0.53, 7.716], [4.19, 7.723, 12.997], [9.586, 7.378, 6.824], [9.504, 0.503, 5.399], [8.792, 3.213, 5.399], [6.974, 1.133, 5.209], [2.084, 3.708, 10.549], [6.045, 9.573, 6.554], [5.766, 1.899, 11.384], [5.433, 1.809, 7.096], [8.686, 4.574, 6.344], [9.673, 0.416, 11.878], [8.669, 7.996, 11.906], [0.794, 4.239, 11.363], [1.196, 0.878, 8.35], [8.655, 2.096, 13.947], [10.424, 8.464, 5.927], [8.204, 2.006, 17.854], [9.875, 7.466, 16.258], [1.03, 2.619, 18.149], [10.222, 5.971, 17.663], [9.849, 1.26, 19.925], [2.812, 3.303, 17.352], [4.514, 7.593, 18.154], [3.748, 5.155, 13.261], [9.022, 0.29, 13.875], [7.534, 5.51, 15.999], [9.898, 3.714, 13.951], [6.282, 8.524, 17.59], [6.349, 5.039, 21.314], [1.03, 7.526, 18.169], [4.6, 8.991, 21.678], [4.716, 2.497, 18.081], [4.6, 7.623, 20.208], [3.414, 3.306, 15.379], [2.844, 3.788, 19.728], [6.349, 6.506, 19.919], [9.852, 3.788, 19.731], [9.848, 5.037, 21.317], [2.847, 1.259, 19.923], [9.565, 9.112, 17.36], [4.596, 3.741, 21.679], [1.101, 8.987, 21.68], [8.166, 7.811, 18.175], [9.848, 6.507, 19.924], [0.604, 10.42, 17.799], [1.101, 3.74, 21.691], [1.098, 0.93, 21.74], [8.099, 0.934, 21.739], [1.456, 5.142, 17.16], [8.095, 6.185, 21.738], [6.356, 3.786, 19.731], [4.6, 0.932, 21.732], [6.268, 4.028, 16.241], [4.599, 2.372, 20.207], [6.356, 9.036, 19.725], [4.623, 4.776, 15.204], [1.098, 7.622, 20.205], [1.098, 6.184, 21.738], [8.099, 7.624, 20.206], [2.77, 10.149, 17.759], [5.61, 1.171, 15.406], [10.124, 8.539, 12.557], [6.138, 1.72, 12.899], [1.686, 7.186, 13.266], [9.849, 10.284, 21.311], [10.139, 1.682, 17.106], [9.318, 5.222, 15.027], [8.47, 5.138, 17.658], [2.85, 6.508, 19.923], [6.351, 10.287, 21.31], [9.851, 9.036, 19.724], [2.683, 8.723, 16.508], [6.271, 1.28, 17.363], [9.724, -0.021, 15.688], [1.098, 2.375, 20.214], [8.101, 2.376, 20.212], [2.848, 10.284, 21.31], [8.104, 3.742, 21.689], [2.728, 1.293, 16.756], [0.151, 2.736, 15.529], [2.848, 5.036, 21.315], [6.352, 1.258, 19.92], [7.56, 10.053, 17.127], [4.6, 6.184, 21.741], [8.102, 8.99, 21.681], [2.861, 6.83, 17.25], [2.848, 9.036, 19.723], [4.973, 10.23, 17.684], [3.625, 1.502, 15.219], [5.648, 4.304, 18.047], [7.194, 10.066, 13.953], [7.134, 1.857, 9.122], [4.909, 9.165, 10.979], [10.274, 6.822, 14.554]]}, "run_times": ["melt and quench of 2 cells with the learned potential PET-MAD, 64 runs (150 atoms): 2,123 to 4,184 s each on 4 vCPUs (AMD EPYC, Intel Xeon).", "r²SCAN relaxation, 127 runs (150 atoms): 63 to 584 s each on 16 vCPUs (AMD EPYC, Intel Xeon).", "HSE06 single point, 4 runs (150 atoms): 293 to 664 s each on 16 vCPUs (AMD EPYC)."]}